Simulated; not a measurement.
{"fragment": "CCCH2CC(O)O", "formula": "C5H2O2", "face": "Ir(100)", "about": "Part of a network of reactions for the thermal atomic layer deposition of Ir on itself. The slab was cut from the crystal at rev-vdW-DF2's lattice (a = 3.859 Å), and is 7.7 Å thick, with its lowest 60% of atoms held. In rev-vdW-DF2 its surface energy is 22% above that of the lowest face that was tried, (111). In rev-vdW-DF2's tests of this slab with Cl, CO and an adatom, a finer k-mesh than the energies' moved an energy of adsorption by up to 0.009 eV (0.5%), a wider cell (where the site was the same) by 0.02 eV (0.9%), and more held layers by 0.06 eV (3.3%), where the percentages are of those energies' mean size. This face is as it was cut. A real clean Ir(100) takes on a denser, nearly hexagonal top layer, which many adsorbates undo, and which wasn't calculated.", "method": "Plane-wave PAW DFT. rev-vdW-DF2 made the structures and vibrations, from starts that learned potentials proposed, and r²SCAN+rVV10, optB88-vdW and RPBE are single points on those structures. optB88-vdW is close kin to rev-vdW-DF2, so their agreement shows little, and RPBE has no dispersion, so it binds large fragments too weakly. A star marks what is adsorbed. Each fragment is alone in its cell on a clean face, where a film that grows is crowded and rough. Energies are electronic, with no zero-point energy unless they say so. The slab is Ir80, with its lowest 48 atoms held, in a cell of 1.19 nm² by 25 Å, with a dipole correction. Its k-mesh is 2×2 shifted for structures and 3×3 shifted for energies, which are extrapolated from a Gaussian smearing of 0.2 eV. Each energy had a search for lower electronic states. rev-vdW-DF2's also tested for a magnet, and the other methods have spin only where it found one. Free molecules and solids were relaxed in rev-vdW-DF2 too, in cells and meshes of their own, and each method has one cutoff for them and the slab. Atoms count as bonded within 1.22 times the sum of their covalent radii plus 0.1 Å, and hollows of different stacking aren't told apart. Wavenumbers are with the slab held still, so by the reduced mass the stretch of a bond to one of its atoms is too low, by up to about half where that atom is much the lighter.", "search": "The learned potential PET-MAD relaxed 112 starts, which were made by docking it at random sites. It then tried 96 changes to the lowest. Another learned potential relaxed 144 more starts. DFT relaxed 4 of the proposed structures.", "known_errors": ["Against 9 binding energies of H, O and small molecules on Ru, Rh and Ir, derived from measurements, the mean absolute error was 0.33 eV (29% of the mean size) in rev-vdW-DF2, 0.49 (43%) in r²SCAN+rVV10, 0.33 (29%) in optB88-vdW and 0.29 (25%) in RPBE. In rev-vdW-DF2, all of them were too strong. RPBE's error is mostly that of NH₃ and two alkanes, which it binds too weakly or not at all. In rev-vdW-DF2, 7 differences between them of over 0.2 eV (0.61 on average) were 25% off, and 100% had the right sign. So rev-vdW-DF2 missed our pass mark (0.2 eV and 25%, with differences under 50% off and 85% right in sign). Trends between faces are barely tested. No measured case had a halogen, a precursor or a large ligand, or was on Mo or a compound.", "A random 75 early fragments were searched again, about three times as hard and from another seed. In rev-vdW-DF2 that found a state over 0.1 eV lower (3% of a mean formation energy) in 6 of them, by at most 0.8 eV. The larger ones among them had had about 50 to 65 starts on PET-MAD, where later ones have 112."], "first_starts_that_became_something_else_on_PET-MAD": {"CCCH2C(O)CO*": 3}, "formation_energy_eV": {"reaction": "5 CH4(g) + 2 H2O(g) → CCCH2CC(O)O* + 11 H2(g)", "rev-vdW-DF2": 5.52, "r²SCAN+rVV10": 6.03, "optB88-vdW": 5.57, "RPBE": 7.72, "range": "2.20 eV, 35% of their mean size (0.51 eV without RPBE)", "signs": "agree"}, "in_rev-vdW-DF2": {"bonded": "C to 2 Ir (×3); O to 2 Ir", "bonds_to_the_slab_Å": {"C1–Ir(s)": [2.03, 2.03], "C2–Ir(s)": [2.03, 2.16], "C6–Ir(s)": [2.08, 2.12], "O9–Ir(s)": [2.09, 2.14]}, "own_bonds_Å": {"C1–C2": 1.41, "C2–C3": 1.52, "C3–H4": 1.1, "C3–H5": 1.1, "C3–C6": 1.54, "C6–C7": 1.49, "C7–O8": 1.21, "C7–O9": 1.41}, "bader_charge_e": -1.12, "bader_charges_e": {"C1": -0.29, "C2": -0.25, "C3": 0.09, "H4": 0.06, "H5": 0.07, "C6": -0.23, "C7": 1.44, "O8": -1.07, "O9": -0.94}, "work_function_eV": {"clean": 5.81, "with_it": 5.87}, "d_band_centre_of_the_bonded_atoms_when_clean_eV": -2.02, "largest_move_of_a_slab_atom_Å": 0.11, "wavenumbers_cm-1": "63 165 197 264 302 312 330 365 382 431 488 525 571 672 717 811 827 904 972 1057 1128 1212 1293 1392 1710 2945 2994", "poses_and_their_eV_above_it_on_the_structures_mesh": [["C to 4 Ir; C to 2 Ir (×2); O to 2 Ir", 0.0], ["C to 2 Ir (×3); O to 2 Ir", 0.0], ["C to 2 Ir (×3); O to 2 Ir", 0.15]], "structure_Å": "C1 0.00 0.00 1.21; C2 -0.08 -1.37 1.55; C3 0.46 -2.39 2.53; H4 -0.33 -3.09 2.85; H5 0.88 -1.91 3.43; C6 1.57 -3.02 1.67; C7 2.87 -3.18 2.39; O8 2.98 -3.34 3.58; O9 4.03 -3.11 1.60; Ir(s) -1.36 1.02 0.10; Ir(s) 1.37 1.02 0.10; Ir(s) -1.41 -1.74 0.04; Ir(s) 1.45 -1.71 0.06; Ir(s) 1.35 -4.42 0.11; Ir(s) 4.12 -4.53 0.06; Ir(s) 4.13 -1.65 0.04"}, "run_times": ["a search for a fragment's poses with the learned potential PET-MAD (89 atoms): 669 s on 16 vCPUs (AMD EPYC).", "relaxations with a learned potential, and not DFT (89 atoms): 29 s on one shared H100.", "rev-vdW-DF2 relaxation of a slab, 5 runs (80 to 89 atoms): 58 to 714 s each on 16 vCPUs (Intel Xeon).", "rev-vdW-DF2 single point on a slab, with a search for lower electronic states, 4 runs (80 to 89 atoms): 29 to 1,540 s each on 16 vCPUs (AMD EPYC, Intel Xeon).", "r²SCAN+rVV10 single point on a slab, with a search for lower electronic states, 2 runs (80 to 89 atoms): 193 to 498 s each on 16 vCPUs (AMD EPYC, Intel Xeon).", "optB88-vdW single point on a slab, with a search for lower electronic states, 2 runs (80 to 89 atoms): 49 to 67 s each on 16 vCPUs (AMD EPYC).", "RPBE single point on a slab, with a search for lower electronic states, 2 runs (80 to 89 atoms): 56 to 62 s each on 16 vCPUs (AMD EPYC).", "rev-vdW-DF2 force constants of an adsorbate by finite differences in the DFT code, 2 runs (89 atoms): 501 to 816 s each on 16 vCPUs (AMD EPYC)."]}